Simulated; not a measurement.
{"formula": "CaTa2F11", "space_group": "Ibam", "property": "magnetic moments under pressure", "method": {"name": "r²SCAN, from cells of slightly less and more volume with the shape and atoms relaxed, at 0 K", "program": "dft", "known_error": "In our tests of r²SCAN on three strongly magnetic metals, the net moment's fall with pressure was within 12% of the measured one in two of them, but three times too small in YFe₂, and in 29 crystals whose d ln m/d ln V was 1 or more, another meta-GGA found no magnetic order in half, and typically differed by a factor of two in the rest."}, "notes": ["The values leave out spin–orbit coupling.", "The remaining notes are on the crystal's structure and ground state.", "Without a U, r²SCAN can turn an insulating oxide or halide with moments into a metal.", "r²SCAN can give a metal moments that are too large, or that the real one lacks, and can choose the wrong order."], "caution": "Some of these results are doubtful; see the notes after them.", "structure": {"cell": {"a": 7.634, "b": 9.83, "c": 10.589}, "sites": [["Ca", "4a", 0, 0, 0.25], ["Ta", "8j", 0.135, 0.3192, 0], ["F", "4d", 0.5, 0, 0], ["F", "8j", 0.133, 0.7166, 0], ["F", "16k", 0.098, 0.1866, 0.1338], ["F", "16k", 0.2403, 0.0753, 0.3731]], "relaxed_in": "r²SCAN", "starting_structure": "a guess, made by putting other elements into a known structure and scaling its cell"}, "values": {"log_moment_slope_with_log_volume": 0.03, "hydrostatic_bulk_modulus_GPa": 66.0}, "ground_state": {"method": "r²SCAN", "program": "dft", "energy_above_hull_meV_per_atom": 47, "magnetic_order": "ferromagnetic", "kind_of_order_is_decided_in_this_method": false}, "notes_on_the_results": {"notes": ["With 2% less and more volume (steps of 0.02 in ln V), and the shape and atoms relaxed, in the same magnetic order, the pressure changes by +1.39 and −1.25 GPa, which is a bulk modulus of 66.0 GPa. Each 1% of volume changes a by 0.16%, b by 0.15% and c by 0.69%.", "The integral of the spin density's size, which is 0.08 μB per atom, changes by −0.06% when squeezed and by +0.06% when stretched, so d ln m/d ln V is 0.03. The net moment doesn't change.", "Its elastic constants didn't settle whether the structure is mechanically stable, and these results are for it with its symmetry kept.", "The remaining notes are on the crystal's structure and ground state.", "The magnetic order is undecided, since the lowest states are too close to rank with confidence."]}, "run_times": {"this_property": ["r²SCAN relaxation in a fixed cell, 6 runs (28 atoms, 256 k-points, spin-polarised): from 82 s (2 steps) to 2.8 min (4 steps) on 16 vCPUs, summing to 12 min."]}}